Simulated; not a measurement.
{"formula": "GaSb", "space_group": "F-43m", "property": "a dopant's or impurity's charge states, levels and formation energy", "of": {"defect": "interstitial Cr"}, "series": ["Guests between the atoms in GaSb (F-43m)", "Cr between the atoms in different crystals"], "results": {"r²SCAN+rVV10": {"method": {"name": "r²SCAN+rVV10 supercell at one k-point, searched from several starting structures in PBEsol, corrected for its size, and set against HSE06's band edges, with the energies of the states that are stable or nearly so from a larger supercell of 128 atoms at four k-points", "program": "VASP 6.6.1 for the supercells and the alignment of the band edges, and our DFT code for the host's permittivities, gap in HSE06 and competing phases, with our own scripts for the search, the relaxations and the size correction", "known_error": "As it's run here, against 10 measured levels of interstitials (all in Si or Ge), this method was 0.08 eV off on average, or 7% of the gap (18% at worst), where guessing mid-gap is 27% off. Any that it didn't find in the gap (2) count as at its edge. That passed our mark. The tests of the method as it's run here weren't blind: the calculation, and our rules for which values count, were refined after results on those cases had been seen, though nothing was fitted to them. Formation energies were checked only for 8 interstitial 3d metals in Si, and were 0.43 eV (16%) from measured ones on average, and mostly too low.", "formation_energies": "They are VASP's, all shifted by under 0.01 eV, which is our DFT code's difference from it on single points at a charge of +1, each with its own elements. That is because VASP's PAW files here are lighter."}, "values": {"host_band_gap_in_HSE06_eV": 0.88, "stable_charges": [1, 0], "further_charges_may_be_stable": true, "transition_levels": [{"charges": "+1/0", "above_valence_band_eV": null, "below_conduction_band_eV": null}], "formation_energy_with_fermi_level_at_valence_band_top_eV": {"+2": 1.48, "+1": 1.25, "0": null}, "formation_energy_with_fermi_level_in_mid_gap_eV": 1.69, "growth_for_these_energies": {"favours_the_defect": "most", "chemical_potentials_from_elements_at_0_K_eV": {"Cr": -0.08}, "in_equilibrium_with": ["solid CrGa (structure by analogy)", "solid CrSb from the Materials Project"]}, "unpaired_electrons": {"+1": 5}}, "bader_charges": {"method": "Bader's partition of r²SCAN+rVV10's density in our DFT code, on VASP's structures and spins, in units of e. They are usually much smaller than formal charges.", "by_the_cell's_charge": {"+1": {"guest": 0.72, "nearest_neighbours": [{"element": "Ga", "count": 4, "mean_charge": 0.27, "in_the_perfect_crystal": 0.37}, {"element": "Sb", "count": 6, "mean_charge": -0.41, "in_the_perfect_crystal": -0.37}]}}}, "second_code": {"method": "Our DFT code repeated the stable states in r²SCAN+rVV10 as single points on VASP's structures and spins, with its own PAW files and its own energies of the elements. It then searched each for a lower electronic state, with the spin free and the atoms held. The structures, the band edges, any change in a larger supercell and any hydrogen-like estimate are taken from the first calculation, so those aren't checked.", "formation_energy_from_the_elements_in_mid_gap": {"VASP_eV": 1.61, "dft_eV": 1.61, "difference_as_percent": 0.2}, "search_by_charge": {"+1": "It found no state more than 0.05 eV lower."}}}, "HSE06": {"method": {"name": "HSE06 supercell at one k-point, with the atoms relaxed from where r²SCAN+rVV10 left them after a search in PBEsol, and corrected for its size, with r²SCAN+rVV10's changes of energy in a larger supercell of 128 atoms at four k-points", "program": "Our DFT code, after the semilocal runs in VASP 6.6.1, with our own scripts for the search, the relaxations and the size correction", "known_error": "As it's run here, against 9 measured levels of interstitials (all in Si or Ge), this method was 0.13 eV off on average, or 12% of the gap (28% at worst), where guessing mid-gap is 26% off. Any that it didn't find in the gap (2) count as at its edge. That missed our pass mark, since it lacked over a fifth of the levels. It gave no value for 1 more. The tests of the method as it's run here weren't blind: the calculation, and our rules for which values count, were refined after results on those cases had been seen, though nothing was fitted to them."}, "values": {"host_band_gap_eV": 0.88, "stable_charges": [1, 0], "further_charges_may_be_stable": true, "transition_levels": [{"charges": "+1/0", "above_valence_band_eV": null, "below_conduction_band_eV": null}]}}, "DD-RSH-CAM": {"method": {"name": "DD-RSH-CAM supercell at one k-point, with the atoms relaxed from where r²SCAN+rVV10 left them after a search in PBEsol, and corrected for its size, with r²SCAN+rVV10's changes of energy in a larger supercell of 128 atoms at four k-points", "program": "Our DFT code, after the semilocal runs in VASP 6.6.1, with our own scripts for the search, the relaxations and the size correction", "known_error": "As it's run here, against 9 measured levels of interstitials (all in Si or Ge), this method was 0.23 eV off on average, or 20% of the gap (54% at worst), and mostly too high, where guessing mid-gap is 26% off. Any that it didn't find in the gap (2) count as at its edge. That missed our pass mark, since it lacked over a fifth of the levels. It gave no value for 1 more. The tests of the method as it's run here weren't blind: the calculation, and our rules for which values count, were refined after results on those cases had been seen, though nothing was fitted to them."}, "values": {"host_band_gap_eV": 1.01, "stable_charges": [1, 0], "further_charges_may_be_stable": true, "transition_levels": [{"charges": "+1/0", "above_valence_band_eV": null, "below_conduction_band_eV": null}]}}}, "agreement": "The functionals r²SCAN+rVV10, HSE06 and DD-RSH-CAM agree that this defect can turn positive (a donor level), and that it is stable at a charge of +1 and 0. A level counts here however deep it is, and needn't dope the crystal. Further charges may be stable in each. No level has a value in two of them. Levels that aren't settled in r²SCAN+rVV10, HSE06 and DD-RSH-CAM are left out of this comparison, and may differ more. These results aren't independent: the hybrids start from r²SCAN+rVV10's structures and spins, or from each other's, and try no other charge, and r²SCAN+rVV10 takes HSE06's band edges.", "formation_energy_from_the_elements_in_mid_gap": {"about": "The guest comes from its element at 0 K, and any atom that it replaces returns to its own, so no compound limits their chemical potentials. The Fermi level is in the middle of HSE06's gap, and each method has its own lowest charge there. The elements have r²SCAN's structures and magnetic orders in each method, but for weak moments and moves worth under 0.05 eV, and any change that r²SCAN found in a larger supercell is added in each. Unless it's noted otherwise, the r²SCAN and rev-vdW-DF2 values are VASP's, shifted by our DFT code's difference from it on single points in r²SCAN. The HSE06 value comes from the same code and supercells as its levels, with no dispersion forces. The rev-vdW-DF2 value comes from single points in VASP on r²SCAN's structures and spins, at each charge within 0.5 eV of the lowest in r²SCAN. HSE06's and rev-vdW-DF2's formation energies haven't been checked against measurements.", "r²SCAN+rVV10": {"program": "VASP, shifted towards our DFT code", "charge": 1, "energy_eV": 1.61}, "HSE06": {"no_value": "It isn't settled in this method."}, "rev-vdW-DF2": {"program": "VASP, shifted towards our DFT code", "charge": 1, "energy_eV": 2.15}, "agreement": {"on_the_sign": "they agree", "spread_eV": 0.54, "spread_as_percent_of_the_mean_size": 29}}, "explaining_quantities": {"about": "These are for the first supercell, and the charges that came out stable, except those whose energy is only an estimate. Each functional relaxes from the last one's structure, and stops once it's predicted to gain under 8 meV more (16 in r²SCAN, after its first step), so distances may be a few hundredths of an Å off its own minimum, or still the last one's. One k-point can split bonds that should be equal, by as much as 6% for a soft centre in a narrow gap, and so a splitting of that size doesn't show a real distortion. A guest's move off its site may be false too. Orbitals are Kohn–Sham ones at the supercell's one k-point, which misses the band edges, and count from that functional's own valence-band top with no correction for the cell's charge, so they aren't transition levels. The nearest atoms needn't all be bonded.", "host_band_edges_on_r²SCAN+rVV10's_structure_with_the_mean_potentials_aligned": {"r²SCAN+rVV10": {"valence_band_top_eV": 0.0, "conduction_band_bottom_eV": 0.5}, "HSE06": {"valence_band_top_eV": -0.2, "conduction_band_bottom_eV": 0.67}}, "host_static_permittivity_in_r²SCAN_principal_values": [16.3, 16.3, 16.3], "r²SCAN+rVV10": {"moments_and_shares": "within VASP's atomic spheres", "by_charge": {"+1": {"no_atom_moved_in_this_functional": true, "nearest_atoms_Å": {"Ga": [2.72, 2.72, 2.74, 2.75], "Sb": [3.05, 3.05, 3.06, 3.07, 3.07, 3.08]}, "largest_move_of_a_host_atom_Å": 0.1, "the_cell's_moment_μB": 5, "moment_on_the_guest_μB": 3.71, "highest_filled_orbital": {"eV": -0.04, "percent_on_the_guest": 30}, "lowest_empty_orbital": {"eV": 1.05, "percent_on_the_guest": 6}}}}, "HSE06": {"moments_and_shares": "Hirshfeld's and Voronoi's, in our DFT code", "by_charge": {"+1": {"is_settled": false, "nearest_atoms_Å": {"Ga": [2.73, 2.73, 2.75, 2.75], "Sb": [3.06, 3.07, 3.07, 3.08, 3.08, 3.09]}, "largest_move_of_a_host_atom_Å": 0.1, "the_cell's_moment_μB": 5, "moment_on_the_guest_μB": 4.19, "highest_filled_orbital": {"eV": -0.16, "percent_on_the_guest": 8}, "lowest_empty_orbital": {"eV": 1.46, "percent_on_the_guest": 9}}}}, "DD-RSH-CAM": {"moments_and_shares": "Hirshfeld's and Voronoi's, in our DFT code", "by_charge": {"+1": {"is_settled": false, "nearest_atoms_Å": {"Ga": [2.74, 2.74, 2.76, 2.76], "Sb": [3.07, 3.07, 3.07, 3.08, 3.08, 3.09]}, "largest_move_of_a_host_atom_Å": 0.11, "the_cell's_moment_μB": 5, "moment_on_the_guest_μB": 4.31, "highest_filled_orbital": {"eV": -0.17, "percent_on_the_guest": 3}, "lowest_empty_orbital": {"eV": 1.44, "percent_on_the_guest": 10}}}}}, "structure": {"host": {"relaxed_in": "r²SCAN+rVV10", "relaxed_by": "our DFT code", "cell": {"a": 6.105}, "sites": [["Ga", "4a", 0, 0, 0], ["Sb", "4c", 0.25, 0.25, 0.25]], "starting_structure": "a calculated one from the Materials Project"}, "defect_in_r²SCAN+rVV10": {"supercell_vectors_Å": [[9.157, 0.0, -9.157], [0.0, 9.157, -9.157], [9.157, 9.157, 0.0]], "the_16_nearest_atoms_from_the_guest_by_charge_Å": {"+1": [["Ga", 1.57, -1.56, -1.58], ["Ga", -1.59, -1.56, 1.57], ["Ga", 1.57, 1.6, 1.58], ["Ga", -1.58, 1.6, -1.58], ["Sb", -0.01, -3.05, -0.01], ["Sb", 3.05, 0.02, 0.0], ["Sb", -0.01, 0.02, 3.06], ["Sb", -0.01, 0.02, -3.07], ["Sb", -3.07, 0.02, -0.01], ["Sb", -0.01, 3.08, 0.0], ["Ga", 1.53, -4.57, 1.53], ["Ga", 4.57, -1.53, 1.53], ["Ga", 1.53, -1.53, 4.58], ["Ga", 4.56, 1.55, -1.55], ["Ga", -1.55, -4.57, -1.54], ["Ga", -1.55, 1.55, 4.57]]}}}, "notes": {"on all the methods": ["Charges from +4 to 0 were calculated, in a supercell of 54 atoms whose images lie 12.9 Å apart. There, at one mean-value k-point, away from Γ, VASP relaxed 68 defect structures with PBEsol, and then, with r²SCAN+rVV10, the best at each charge that the defect held. A relaxation stops, often at its first step in the second functional, once it is predicted to gain under 4 meV more in the first or 8 meV in the second (16 after its first step), and that gain is counted. One that runs out of steps may have up to 50 meV left. The size correction (after Kumagai and Oba) uses a static permittivity of 16.3. Across a direct gap of only 0.53 eV that permittivity may be too large, and so the correction too small. Of the structures in PBEsol, 36 began from random places, at charges of +2, +1 and 0, and one of these came to no usable end. Where PBEsol left other forms near the best there, the lowest few were relaxed in r²SCAN+rVV10 too. Last, three in PBEsol began from the best structure of a nearby charge. That stage found no clearly lower state that is counted.", "Only its likeliest places and some random ones were calculated, so a lower one may have been missed.", "A guest that takes a host atom's site, and leaves that atom between the others, can count as this defect too, but the search often misses such forms. The values aren't compared with those of the two as separate defects, which may cost less.", "Only the nearest neighbours are listed, so longer bonds may be left out.", "Every value leaves out spin–orbit coupling, which in r²SCAN+rVV10 narrows the host's gap by 0.22 eV (42%).", "The host was relaxed with its symmetry kept. On a coarser k-mesh that both codes took, VASP's gap with the supercell's PAW files differs from our DFT code's in HSE06 by +0.007 eV (+0.8%), and in DD-RSH-CAM by +0.060 eV (+5.9%). The conduction-band bottom is set by our DFT code's gap, so depths below it from VASP's cells would change by as much against VASP's own.", "DD-RSH-CAM's share of exact exchange comes from the electronic permittivity in r²SCAN, and wasn't made self-consistent. Fitted to the screening in the random-phase approximation on r²SCAN's bands, its inverse range is 1.16 Å⁻¹.", "The search can still miss a lower structure. In 91 settled defects of a random sample, twelve further random starting structures at each charge that they held lowered the least energy at some Fermi level by over 0.1 eV in 11, in r²SCAN's first supercell. The median of those falls was 0.4 eV (17% of the gap), and the largest 1.9 eV. Counting unstable charges too, 27 of 424 states fell by over 0.1 eV. This record's values include no such further random structures.", "To scale any error here, 0.1 eV is 11% of this crystal's gap in HSE06. The tests and other runs of ours that the methods' notes cite mostly used earlier builds of the programs."], "on r²SCAN+rVV10": ["Aligned by the mean electrostatic potential, HSE06's valence-band top lies 0.20 eV below r²SCAN+rVV10's, and its conduction-band bottom 0.18 eV above r²SCAN+rVV10's, whose gap is 0.50 eV with the supercell's settings. Unless it is said below, a deep level stays put while those edges move, so its depth changes by that edge's shift.", "With r²SCAN+rVV10, VASP also relaxed the states that are stable or nearly so in a larger supercell, of 128 atoms whose images lie 17.3 Å apart, and corrected them likewise. That changed their energies by −0.02 eV at +2 and −0.01 eV at +1. In that cell they and the perfect crystal were last relaxed with four k-points in place of one, which by itself changed their energies by up to 0.01 eV, except that a state with a trapped or a widely spread carrier kept one, and takes that change from a state without it. The results include those changes, while the structures are the first cell's. Any other charge takes the change of the nearest one that was repeated. Counting from the valence-band top, the first cell alone gave (+1/0) not settled.", "The level (+1/0) isn't given: a further electron may well be held like the one before it, but this method can't show how deeply. It isn't known whether the defect can turn negative.", "At a charge of +1, with five unpaired electrons and 94% of the atoms' spin on one Cr, it has 4 Ga at 2.72 to 2.75 Å and 6 Sb at 3.05 to 3.08 Å.", "From its element at 0 K, whatever else that would form, it costs 0.08 eV less.", "Where Cr has a partly filled d or f shell, its levels are less sure, since r²SCAN misplaces such a shell. At a charge of +3 a state with five unpaired electrons lay lowest in PBEsol, but had some of its charge in a band. So the one that was kept, with three unpaired electrons, may be an excited state, and that charge more stable than it seems.", "These further numbers aren't settled. By r²SCAN+rVV10's own states, at +4, +3, +2, +1 and 0, (+1/0) lies 0.48 eV inside the conduction band. A carrier in a wide orbital is counted from its band edge there, and moves with it from r²SCAN to HSE06. The energy of so spread an electron depends on the cell. At its one k-point, the perfect crystal's lowest empty level lies 0.69 eV above the conduction-band bottom.", "These numbers aren't settled, and are only for information. With the Fermi level at the valence-band top, the formation energy came out at 2.13 eV or less at a charge of 0. A bound isn't a run's energy, but that of the next charge with a weakly bound carrier added.", "No formation energy is given at a charge of +4 or +3, where the spin that lay lowest in PBEsol had some of its charge in a band, so that the one that was kept may be an excited state.", "At a charge of +2, where it isn't stable, the last carriers may be the band's own, which only so small a cell holds near the defect.", "The chemical potentials rest on energies at 0 K in r²SCAN+rVV10, by our DFT code, of the elements, the host and any competing phases, each relaxed within its symmetry and searched for lower magnetic states in small cells. Those phases were picked from lists of known and predicted crystals by earlier calculations and learned potentials' estimates, so one may have been missed. Unmeasured cells that seem to be only the host with a little of the guest weren't counted."], "on HSE06": ["Our DFT code then relaxed the perfect cell and seven of the defect's structures in HSE06, on the same lattice but without dispersion forces. The perfect cell's atoms hardly moved. The valence-band top is the perfect cell's highest level, moved by HSE06's step from its k-point to the true top, and the gap of 0.9 eV is HSE06's by our DFT code.", "At each structure's end our DFT code searched for a lower electronic state, with the net spin free. The atoms were held in that search, so it can miss a state that is lower only once they have moved. At a charge of +4 it found a state 0.43 eV lower, with a net moment of 4.0 μB, which isn't counted, since a carrier is in a band or a wide orbital there, which gains too much by exchange with itself in so small a cell.", "With r²SCAN+rVV10, VASP also relaxed the states that are stable or nearly so in a larger supercell, of 128 atoms whose images lie 17.3 Å apart, and corrected them likewise. That changed their energies by −0.02 eV at +2 and −0.01 eV at +1. In that cell they and the perfect crystal were last relaxed with four k-points in place of one, which by itself changed their energies by up to 0.01 eV, except that a state with a trapped or a widely spread carrier kept one, and takes that change from a state without it. HSE06 wasn't run in that cell, and its energies at those charges are given the same changes. Any other charge takes the change of the nearest one that was repeated.", "As the Fermi level rises through the gap, the defect's charge goes from +1 to 0. (+1/0) isn't settled: at a charge of 0, a further electron may well be held like the one before it, but this method can't show by how much. It isn't known whether the defect can turn negative.", "Counting from the valence-band top, the study from r²SCAN+rVV10's energies, in the same gap, has (+1/0) not settled.", "At a charge of +1, with five unpaired electrons and 84% of the atoms' spin on one Cr, it has 4 Ga at 2.74 Å and 6 Sb at 3.06 to 3.09 Å.", "In HSE06 some of the charge is in a band at a charge of +3, so that state is left out.", "The defect's own relaxation in HSE06 gained 0.01 eV at +4, 0.01 eV at +2, 0.01 eV at +1 and 0.01 eV at 0.", "Where Cr has a partly filled d or f shell, its levels are less sure, since its starting structures and spins come from semilocal functionals, and a hybrid too can misplace such a shell.", "These further numbers aren't settled. By HSE06's own states, at +4, +3, +2, +1 and 0, (+1/0) lies 0.45 eV inside the conduction band. The energy of so spread an electron depends on the cell. At its one k-point, the perfect crystal's lowest empty level lies 0.73 eV above the conduction-band bottom, and the electron gains up to 0.09 eV by exchange with itself."], "on DD-RSH-CAM": ["Our DFT code then relaxed the perfect cell and seven of the defect's structures in DD-RSH-CAM, on the same lattice but without dispersion forces. The perfect cell's atoms hardly moved. The valence-band top is the perfect cell's highest level, moved by DD-RSH-CAM's step from its k-point to the true top, and the gap of 1.0 eV is DD-RSH-CAM's by our DFT code. DD-RSH-CAM's share of exact exchange falls from 100% at short range to 7% at long range, which is the inverse of the crystal's electronic permittivity, and is half way between at 0.4 Å.", "At each structure's end our DFT code searched for a lower electronic state, with the net spin free. The atoms were held in that search, so it can miss a state that is lower only once they have moved. For the states that count it found none more than 0.03 eV lower.", "With r²SCAN+rVV10, VASP also relaxed the states that are stable or nearly so in a larger supercell, of 128 atoms whose images lie 17.3 Å apart, and corrected them likewise. That changed their energies by −0.02 eV at +2 and −0.01 eV at +1. In that cell they and the perfect crystal were last relaxed with four k-points in place of one, which by itself changed their energies by up to 0.01 eV, except that a state with a trapped or a widely spread carrier kept one, and takes that change from a state without it. DD-RSH-CAM wasn't run in that cell, and its energies at those charges are given the same changes. Any other charge takes the change of the nearest one that was repeated.", "As the Fermi level rises through the gap, the defect's charge goes from +1 to 0. (+1/0) isn't settled: at a charge of 0, a further electron may well be held like the one before it, but this method can't show by how much. It isn't known whether the defect can turn negative.", "Counting from the valence-band top, the study from r²SCAN+rVV10's energies, in HSE06's gap of 0.9 eV, has (+1/0) not settled.", "At a charge of +1, with five unpaired electrons and 86% of the atoms' spin on one Cr, it has 4 Ga at 2.75 Å and 6 Sb at 3.08 Å.", "In DD-RSH-CAM some of the charge is in a band at a charge of +4, +3 and +2, so those are left out.", "The defect's own relaxation in DD-RSH-CAM gained 0.01 eV at +1 and 0.03 eV at 0.", "Where Cr has a partly filled d or f shell, its levels are less sure, since its starting structures and spins come from semilocal functionals, and a hybrid too can misplace such a shell.", "These further numbers aren't settled. By DD-RSH-CAM's own states, at +4, +3, +2, +1 and 0, (+1/0) lies 0.30 eV inside the conduction band. The energy of so spread an electron depends on the cell. At its one k-point, the perfect crystal's lowest empty level lies 0.60 eV above the conduction-band bottom, and the electron gains up to 0.11 eV by exchange with itself."]}, "run_times": ["HSE06 single point, with a search for lower states, in our DFT code (54 atoms): 16 s on one H200.", "HSE06 relaxation, with a search for lower states, in our DFT code (54 atoms): 11 s on one H200.", "HSE06 band edges of the host in our DFT code (2 atoms): 6 s on 16 vCPUs (AMD EPYC).", "HSE06 relaxation, with a search for lower states, in our DFT code, 7 runs (55 atoms): 740 to 1,323 s each on 8 vCPUs (AMD EPYC, Intel Xeon).", "DD-RSH-CAM single point, with a search for lower states, in our DFT code (54 atoms): 22 s on one H100.", "DD-RSH-CAM relaxation, with a search for lower states, in our DFT code (54 atoms): 16 s on one H200.", "DD-RSH-CAM band edges of the host in our DFT code (2 atoms): 7 s on 16 vCPUs (AMD EPYC).", "DD-RSH-CAM relaxation, with a search for lower states, in our DFT code, 7 runs (55 atoms): 916 to 5,198 s each on 8 vCPUs (AMD EPYC, Intel Xeon).", "HSE06 single point of a reference in our DFT code (2 atoms): 29 s on 8 vCPUs (AMD EPYC).", "r²SCAN+rVV10 single point, with a search for lower states, in our DFT code, 2 runs (54 to 55 atoms): 52 to 128 s each on 8 vCPUs (AMD EPYC).", "r²SCAN+rVV10 single point of a reference in our DFT code (2 atoms): 6 s on 8 vCPUs (AMD EPYC)."]}